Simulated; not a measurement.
{"formula": "FeIr4Ga3", "space_group": "P4/mmm", "property": "optical response and colour of a metal", "method": {"name": "r²SCAN", "program": "dft", "known_error": "In our tests on 21 metals, its reflectance near 633 nm missed the measured one by 4 percentage points in the median, but by 19 to 28 in copper, TiN and AuAl₂, and in an earlier test by 38 in VN."}, "notes": ["The spectrum is that of independent particles, without local fields or spin–orbit coupling. The free electrons' damping isn't calculated, but taken as 0.1 eV. The transitions between bands are smeared by 0.1 eV, and their lifetimes, which would smooth peaks and dips, are left out.", "A reflectance is a flat surface's at normal incidence, and the colour is that of its mirror reflection in daylight. They and ε are means over polarisations. The film is free-standing and has that mean ε, and the sunlight is AM1.5G. The sphere is far smaller than the wavelength, and a value for a range is a mean over photon energy. The dip is the lowest clear local minimum from 390 to 750 nm, and its place is only rough.", "These are the figures of the magnetic order that is given, and can change much with that order. The plasma energy and colour can be far off if the moments are false.", "The lowest plasmon is taken as the first energy at which ε₁ rises through zero with an ε₂ under 2, or under 5 if that zero is sharp. The strongest peak of energy loss can lie far higher. Over 8 eV ε₁ often grazes zero, so the plasmon can be many eV wide, and another zero could have counted. Its energy hasn't been tested against measurement.", "The remaining notes are on the crystal's structure and ground state.", "r²SCAN puts the magnetic metals Cr, Fe and Co too low in energy beside many of their compounds, so one that has been made can seem unstable, most of all where that element is among its competing phases.", "r²SCAN can give a metal moments that are too large, or that the real one lacks, and can choose the wrong order."], "caution": "The crystal's structure or ground state is in some doubt; see the notes after the results.", "values": {"unscreened_plasma_energy_of_free_electrons_eV": 3.84, "least_unscreened_plasma_energy_over_polarisations_eV": 3.56, "polarisation_of_plasmon_and_onset": "across c", "lowest_plasmon_eV": 20.11, "interband_onset_eV": null, "reflectance_percent": {"450 nm": 49, "550 nm": 48, "633 nm": 48, "650 nm": 48}, "permittivity_at_633_nm": {"ε1": 8.2, "ε2": 19}, "dip_in_reflectance": {"wavelength_nm": 390, "reflectance_percent": 47}, "interband_ε2": {"0.5 eV": 26, "0.75 eV": 22, "1 eV": 22, "1.25 eV": 23, "1.5 eV": 22, "2 eV": 18, "3 eV": 17, "5 eV": 7.8}, "colour_CIELAB": {"L*": 75, "a*": 0, "b*": -1, "C*": 1}, "sunlight_absorbed_by_an_opaque_piece_percent": 49, "daylight_through_a_10_nm_film_percent": 23, "width_of_hyperbolic_range_eV": 0.0, "absorption_of_a_small_sphere_in_water_um2_per_um3": {"400 to 700 nm": 11, "700 to 1350 nm": 4.9}, "mean_interband_ε2_from_800_to_2500_nm": 22}, "structure": {"cell": {"a": 4.287, "c": 5.984}, "sites": [["Fe", "1a", 0, 0, 0], ["Ir", "4i", 0, 0.5, 0.2507], ["Ga", "1b", 0, 0, 0.5], ["Ga", "1c", 0.5, 0.5, 0], ["Ga", "1d", 0.5, 0.5, 0.5]], "relaxed_in": "r²SCAN", "starting_structure": "a calculated one from the Alexandria database"}, "ground_state": {"method": "r²SCAN", "program": "dft", "energy_above_hull_meV_per_atom": 6, "magnetic_order": "ferromagnetic", "kind_of_order_is_decided_in_this_method": false}, "notes_on_the_results": {"notes": ["The free electrons' plasma energy is 3.84 eV (4.0 across c and 3.6 along c). The plasmon is given for light polarised across c, where the crystal conducts best. That polarisation's ε₁ first rises through zero at 0.87 eV, but with an ε₂ of 26 that is too damped to count as a plasmon. The lowest zero that is sharp, or has little loss, is the plasmon at 20.11 eV.", "For light polarised across c, the ε₂ of the transitions between bands is already over 1 at 0.3 eV, the lowest energy that is looked at, so no onset is given. A clear window, in which it stays under 1 just above the plasmon, is looked for only where the plasmon lies under 5 eV.", "The absorption of a small sphere of it in water has no strong, clear peak between 0.5 and 5 eV, but rises to 58 μm² per μm³ by 5 eV. The sphere's plasmon needs ε₁ near −3.5 and a small ε₂.", "From 0.65 eV to 0.86 eV, ε₁ is negative for one polarisation and positive for another, and that is the widest of several such stretches. But to count as hyperbolic it has to be larger in size than ε₂ in both, and no such range is 0.05 eV wide. Within that stretch it comes nearest at 0.68 eV, where ε is −9.4 + 31i across c and 4.8 + 17i along c.", "The remaining notes are on the crystal's structure and ground state.", "The magnetic order is undecided, since the lowest states are too close to rank with confidence."]}, "run_times": {"this_property": ["r²SCAN single point with independent-particle optics (8 atoms, 768 k-points, 384-point k-mesh for the optics, 126 bands, k·p interpolation between the k-points, spin-polarised): 3.1 min on 4 vCPUs (AMD EPYC)."]}}